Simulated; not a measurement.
{"material": "amorphous Mo₇₂B₂₈", "nominal_atomic_percent": {"B": 28.0, "Mo": 72.0}, "how_its_cells_were_made": "The learned potential PET-MAD-S 1.6 cooled 6 melts of about 100 atoms (starting temperature 3700 to 4100 K) at 100 to 110 K/ps, with its pressure corrected to DFT's, to 45% of their starting temperature, and then to 300 K in a few ps. VASP, in r²SCAN at one k-point, without spin, then relaxed each glass's atoms and volume at 0 K. So fast a quench leaves more disorder than a real glass has, and the composition may really crystallise or unmix.", "cell": "Number 4 of 6. One cell's values scatter about the glass's.", "atoms_in_the_cell": {"B": 28, "Mo": 72}, "structure": {"method": "A learned potential's quench, relaxed in r²SCAN by VASP.", "cubic_cell_side_angstrom": 10.973, "positions_angstrom": {"B": [[0.85, 4.82, 4.55], [7.99, 9.73, 1.15], [2.84, 6.55, 10.63], [9.34, 6.1, 9.48], [6.47, 7.14, 1.62], [1.62, 9.89, 2.4], [8.46, 8.57, 3.93], [10.65, 0.47, 10.81], [10.24, 10.09, 9.58], [5.7, 2.75, 6.71], [8.54, 3.86, 1.46], [8.87, 0.32, 5.32], [6.67, 7.7, 6.23], [7.49, 3.29, 6.69], [4.04, 10.88, 0.29], [3.99, 4.9, 8.11], [4.65, 4.13, 6.61], [2.1, 2.17, 9.08], [5.54, 2.83, 1.1], [7.25, 9.45, 8.85], [9.29, 5.48, 1.54], [6.7, 10.58, 7.54], [1.83, 2.83, 2.12], [3.09, 6.85, 5.69], [4.3, 6.57, 4.38], [7.91, 3.48, 5.02], [1.04, 9.1, 5.41], [9.32, 9.61, 5.23]], "Mo": [[2.45, 8.07, 3.89], [4.78, 0.34, 6.67], [3.16, 0.03, 8.95], [4.04, 3.45, 2.53], [8.19, 10.96, 10.34], [5.49, 4.54, 4.42], [7.61, 5.79, 10.73], [10.38, 9.57, 0.99], [8.62, 10.71, 3.15], [7.07, 1.78, 8.23], [2.63, 5.33, 3.55], [3.06, 0.98, 2.25], [1.09, 8.55, 9.64], [9.58, 1.85, 9.3], [6.21, 4.45, 8.41], [9.14, 1.67, 1.16], [10.9, 6.41, 3.07], [10.91, 6.19, 8.04], [0.35, 0.84, 2.5], [4.03, 2.37, 5.13], [10.81, 8.99, 3.58], [8.79, 4.28, 8.33], [6.59, 7.0, 4.03], [2.68, 9.17, 6.79], [8.47, 5.02, 3.59], [7.05, 2.55, 2.9], [6.4, 9.22, 2.69], [5.99, 0.54, 1.24], [2.62, 6.89, 8.1], [3.68, 2.1, 10.85], [6.42, 8.63, 10.86], [4.68, 8.78, 4.99], [7.45, 5.47, 6.12], [0.47, 3.35, 7.94], [0.11, 0.12, 5.54], [10.02, 4.16, 10.68], [10.09, 4.6, 5.69], [2.03, 4.89, 1.05], [4.13, 2.64, 8.31], [4.31, 6.89, 1.62], [2.38, 4.54, 6.41], [8.57, 7.6, 1.9], [2.56, 10.72, 4.5], [10.79, 6.56, 0.21], [7.04, 1.48, 5.42], [9.05, 8.29, 9.99], [4.69, 4.59, 10.86], [6.49, 4.93, 1.87], [5.29, 0.38, 3.83], [0.92, 2.3, 0.0], [5.29, 8.84, 7.87], [2.2, 4.54, 9.44], [7.09, 9.7, 5.46], [9.0, 7.4, 5.71], [10.85, 3.88, 2.38], [1.79, 10.61, 0.25], [3.92, 9.49, 2.06], [8.9, 10.45, 7.51], [0.88, 6.84, 5.66], [0.63, 0.4, 8.52], [2.11, 1.5, 6.74], [5.61, 0.06, 9.56], [1.26, 2.6, 4.47], [4.99, 6.62, 9.46], [7.19, 2.91, 10.69], [10.84, 8.77, 7.35], [7.58, 7.11, 8.25], [9.57, 2.09, 6.65], [4.97, 6.37, 6.64], [3.66, 8.71, 10.34], [9.51, 2.21, 4.03], [1.71, 7.85, 1.32]]}}, "density": {"method": "The volume that VASP's r²SCAN gave after the learned potential's quench.", "known_error": "Against 31 measured amorphous metals it was 3% high on average, and its root-mean-square error in a change was 9%.", "g_per_cm3": 9.06}, "resistivity": {"method": "Calculated by the Kubo–Greenwood formula, in r²SCAN without spin, by our plane-wave PAW DFT code, at 500 eV on a shifted 3×3×3 mesh. The formula's delta function is broadened to a half-width of 0.1 eV at 1/e of its height. The conductivity is averaged over the axes. The structure is VASP's relaxed one, with no thermal motion, so the temperature enters only by the Fermi function. Spin–orbit coupling, localisation beyond the cell, and a real sample's impurities, voids and surfaces are left out.", "known_error": "It narrowly missed our bar on 93 measured amorphous metals with under 40% of Mn, Fe and Co. It was about 10% low on average, and the root-mean-square error of the logarithm was 26% (32% among films), against 53% for one constant. By a split made afterwards, the 71 that are based on transition metals give 21% against 28%, with 83% of clearly different pairs in the right order, where our bar is 85%. All ten that measure over 300 µΩ cm came out at 0.4 to 0.7 of that. Only one of the 93 held nitrogen, and none was a boride or phosphide of an early transition metal.", "cautions": ["Some of these results are doubtful; see the notes after them."], "at_300_k_microohm_cm": 152.0, "at_other_broadenings_microohm_cm": {"0.05 eV": 157.0, "0.2 eV": 141.0, "0.4 eV": 130.0}, "notes_on_the_results": {"cautions": ["In this cell, the program found no broadening at which the conductivity is level at 300 K.", "Among the checked alloys that were calculated at 100 to 200 µΩ cm, one constant did as well as this method (22%), so a small difference from another such alloy may not be real."]}}, "density_of_states": {"method": "Our sums over the same levels, in r²SCAN without spin, by our plane-wave PAW DFT code, each broadened by exp(−x²/s²) with s = 0.15 eV, and counting both spins.", "known_error": "It wasn't checked against measurements. A measured Sommerfeld coefficient is larger than the bare one, by the electrons' coupling to vibrations and spins.", "at_the_fermi_level_per_ev_and_atom": 0.57}, "run_times": ["r²SCAN ground state and Kubo–Greenwood sums in our DFT code (100 atoms): 165 s on 16 vCPUs (AMD EPYC)."]}